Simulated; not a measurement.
{"formula": "MgIr3Al2", "space_group": "P4/mmm", "property": "relaxed structure and formation energy", "method": {"name": "r²SCAN", "program": "our DFT code", "known_error": "On alloys and other crystals with few anions or none in our tests, it missed measured formation enthalpies by 0.05 eV per atom and volumes by 1.5% on average. Its competing phases and elements may have used one too. Put on one zero, their energies agreed within 0.13 meV per atom in nine of ten, but about one magnetic run in fifty ended in another state."}, "notes": ["A learned potential took the relaxation's first steps, and DFT finished it. No distortion of lower symmetry was looked for, except any that an order of spins or orbitals brings, so the crystal may be unstable against one.", "The values with spin–orbit coupling rest on a further run, with no atom moved. All the others leave it out. In our tests on six compounds, our DFT code and VASP differed by 0.01 eV per atom on average in the coupling's effect on the formation energy.", "The hull is built from a list of measured and predicted phases of these elements, in the same method. Most of those were relaxed by a learned potential and then loosely by DFT, which in a few left the potential's cell as it was.", "In our tests the cohesive energies of 22 transition metals missed by 0.4 eV per atom on average, and a compound carries its elements' errors in proportion.", "The states at the Fermi level are averaged over about 0.1 eV.", "A label such as Ir1 counts that element's sites, in the structure's order.", "The formation energy is relative to hcp Mg, fcc Ir and fcc Al."], "values": {"formation_energy_eV_per_atom": -0.887, "energy_above_hull_meV_per_atom": 5, "cohesive_energy_eV_per_atom": 5.93, "band_gap_eV": 0.0, "states_at_fermi_level_per_eV_per_atom": 0.17, "unenhanced_sommerfeld_coefficient_mJ_per_K2_per_mol_of_atoms": 0.39, "density_g_per_cm3": 13.14, "volume_Å3_per_atom": 13.79, "magnetic_order": "none", "formation_energy_with_spin_orbit_eV_per_atom": -0.864, "band_gap_with_spin_orbit_eV": 0.0, "states_at_fermi_level_with_spin_orbit_per_eV_per_atom": 0.17, "dimensions_of_bonding": 3, "is_polar": false, "nearest_neighbours_Å": {"Ir–Al": 2.55, "Mg–Ir": 2.68}, "neighbours": {"Mg": "8 Ir at 2.68 Å, 4 Mg at 3.01 Å and 2 Al at 3.04 Å", "Ir1": "8 Al at 2.62 Å and 6 Ir (2 at 2.94 and 4 at 3.01 Å)", "Ir2": "4 Al at 2.55 Å, 4 Mg at 2.68 Å and 5 Ir (1 at 2.94 and 4 at 3.01 Å)", "Al": "8 Ir (4 at 2.55 and 4 at 2.62 Å), 5 Al (4 at 3.01 and 1 at 3.07 Å) and 1 Mg at 3.04 Å"}, "lowest_mixture_of_other_formulas": [{"formula": "MgIr4Al3", "space_group": "P4/mmm", "share_of_atoms": 0.667, "formation_energy_eV_per_atom": -0.949, "structure_is_from": "Alexandria"}, {"formula": "MgIr2Al", "space_group": "P4/mmm", "share_of_atoms": 0.333, "formation_energy_eV_per_atom": -0.768, "structure_is_from": "OQMD"}], "energy_above_that_mixture_meV_per_atom": 1}, "structure": {"cell": {"a": 3.008, "c": 9.144}, "sites": [["Mg", "1a", 0, 0, 0], ["Ir", "1d", 0.5, 0.5, 0.5], ["Ir", "2h", 0.5, 0.5, 0.1789], ["Al", "2g", 0, 0, 0.3323]], "relaxed_in": "r²SCAN", "before_relaxation": {"source": "a calculated one from the Alexandria database", "space_group": "P4/mmm", "cell": {"a": 3.041, "c": 9.176}, "sites": [["Mg", "1a", 0, 0, 0], ["Ir", "1d", 0.5, 0.5, 0.5], ["Ir", "2h", 0.5, 0.5, 0.1797], ["Al", "2g", 0, 0, 0.3319]]}}, "notes_on_the_results": {"notes": ["The crystal lies 5 meV per atom above another structure of this formula, one built by analogy with a form of Sc₂MgIr₃, in space group Cmmm. That structure has a formation energy of −0.892 eV per atom and 13.7 Å³ per atom, and is listed with 6 atoms in its primitive cell. On its own mesh of k-points, that structure's gap is zero in r²SCAN.", "The relaxed crystal is itself among the listed phases, one from Alexandria.", "No lower state came from starting with parallel spins."]}, "run_times": {"relaxation_and_ground_state": ["The learned potential PET-MAD, first guess at the structure, which DFT may not use (6 atoms): 11 s on 4 vCPUs (Intel Xeon).", "Our DFT code, r²SCAN single point, 5 runs (6 atoms): from 6 s (384 k-points, light settings) to 9 s (384 k-points, spin-polarised, light settings) on 4 vCPUs (AMD EPYC), summing to 41 s.", "Our DFT code, r²SCAN relaxation (6 atoms, 432 k-points, 5 steps): 13 s on 4 vCPUs (AMD EPYC).", "Our DFT code, r²SCAN relaxation (6 atoms, 1,024 k-points, 4 steps): 8 s on 16 vCPUs (AMD EPYC).", "Our DFT code, r²SCAN single point with band energies (6 atoms, 486 k-points, bands at 247 k-points): 13 s on 4 vCPUs (AMD EPYC).", "Our DFT code, r²SCAN single point with density of states (6 atoms, 200 k-points, 1,600-point k-mesh for the density of states): 9 s on 4 vCPUs (AMD EPYC).", "Our DFT code, r²SCAN+SOC single point with density of states (6 atoms, 200 k-points, 1,600-point k-mesh for the density of states): 10 s on 16 vCPUs (AMD EPYC).", "Together these used 11 vCPU-minutes."]}}